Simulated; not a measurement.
{"formula": "OsOBrCl", "space_group": "Imm2", "property": "effective masses", "method": {"name": "r²SCAN+rVV10 without spin–orbit coupling or phonons, as the bare bands' conductivity masses, averaged over each edge's carriers at 300 K", "program": "The DFT code and BoltzTraP2 26.3.1", "known_error": "We have no test on magnets, whose masses depend strongly on the functional."}, "notes": ["The layers lie in the ab plane.", "A carrier's mass is the harmonic mean over directions.", "The distance to the next band is the least at one k-point, among the states within 0.1 eV of the edge.", "Spin–orbit coupling on its heavy atoms can change the masses markedly.", "The moments are held in their order, which a real crystal may have lost at 300 K. Another order, even of nearly the same energy, can halve or double a heavy mass.", "The remaining notes are on the crystal's structure and ground state.", "Without a U, the gap in r²SCAN+rVV10 of a compound with moments on an open d shell can be several times too narrow.", "The magnetic orders were compared without spin–orbit coupling, which is strong on Os, and can change which is lowest.", "r²SCAN+rVV10 can choose the wrong magnetic order, or give one to a crystal that really has none."], "caution": "Some of these results are doubtful; see the notes after them.", "values": {"electron_mass_mₑ": 0.33, "electron_masses_by_direction_mₑ": {"along b": 0.11, "along a": 11, "along c": 13}, "electron_mass_within_layers_mₑ": 0.22, "electron_density_of_states_mass_mₑ": 3.6, "effective_density_of_conduction_states_at_300_K_per_cm3": 1.7e+20, "distance_to_the_next_conduction_band_of_its_spin_eV": 0.0, "hole_mass_mₑ": 0.45, "hole_masses_by_direction_mₑ": {"along b": 0.15, "along c": 9.0, "along a": 10}, "hole_mass_within_layers_mₑ": 0.3, "hole_density_of_states_mass_mₑ": 5.1, "effective_density_of_valence_states_at_300_K_per_cm3": 2.9e+20, "distance_to_the_next_valence_band_of_its_spin_eV": 0.0}, "structure": {"cell": {"a": 3.679, "b": 3.699, "c": 11.446}, "sites": [["Os", "2a", 0, 0, 0], ["O", "2b", 0, 0.5, 0.0011], ["Br", "2b", 0, 0.5, 0.3513], ["Cl", "2b", 0, 0.5, 0.6374]], "relaxed_in": "r²SCAN+rVV10", "starting_structure": "a calculated one from the Open Quantum Materials Database"}, "ground_state": {"method": "r²SCAN+rVV10", "program": "dft", "energy_above_hull_meV_per_atom": 2, "magnetic_order": "antiferromagnetic"}, "notes_on_the_results": {"notes": ["The gap of these bands, 0.63 eV, is well under HSE06's, 1.83, so a light band's mass is probably too light.", "The magnetic cell is twice as large as the crystal's primitive cell. That folds the bands, so the next band can be the same one, brought from another wavevector.", "A check of the slopes at some points suggests that the interpolation makes the electrons about 8% too heavy.", "A check of the slopes at some points suggests that the interpolation makes the holes about 10% too heavy.", "The remaining notes are on the crystal's structure and ground state.", "By the formula's charges, its Os has four 5d electrons, and in an octahedron spin–orbit coupling usually leaves such an ion with no moment (J = 0). So the real crystal may well have no moments on Os, and no order of them. In our tests K₂OsBr₆ and Ba₂YIrO₆ kept their moments even with the coupling, though both are really non-magnetic (Warzanowski et al., doi:10.1103/PhysRevB.108.125120, 2023; and Hammerath et al., arXiv:1707.06027, 2017)."]}, "run_times": {"this_property": ["r²SCAN+rVV10 single point with band energies, 6 runs (8 atoms, 1,600 k-points, spin-polarised): from 36 s (bands at 103 k-points) to 76 s (bands at 320 k-points) on 16 vCPUs (Intel Xeon), summing to 5.5 min.", "BoltzTraP2, band interpolation and Boltzmann transport (8 atoms, 8 bands, 613 irreducible k-points): 6 s on 4 vCPUs (AMD EPYC).", "Together these used 89 vCPU-minutes."]}}